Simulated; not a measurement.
{"material": "amorphous GeO₂", "defect": "Nb in place of Ge", "method": "These results are calculated by density functional theory, in the hybrid HSE06 unless a key names another functional. The film is modelled by 6 periodic cells, with no surface, which were chosen from 11 for a low energy and a wide gap. First the learned potential PET-MAD-S 1.6 quenched them from the melt at about 60 K/ps, with springs to keep hot anions from pairing. r²SCAN then aged each by keeping whichever of over 100 local disturbances lowered it, and r²SCAN+rVV10 relaxed it to zero stress. Plain r²SCAN then relaxed its atoms once more. Each site is a random Ge atom of a cell. The film only relaxes about the defect, and isn't melted or annealed with it, so an impurity that was there during growth may be bonded otherwise. Our plane-wave PAW DFT code relaxed each charge at fixed volume and spin, first in r²SCAN (500 eV) from distorted starts and from the neighbouring charges' structures, and then in HSE06 (450 eV) from the best of those, at the k-point (¼, ¼, ¼), with Γ too for the band edges. Spin–orbit coupling and zero-point motion are left out. Charged cells have Kumagai and Oba's correction, and vertical levels that of Gake et al., both in our own code, with the film's dielectric constants from perturbation theory in r²SCAN, at Γ in one to three of its cells.", "known_error": "In our tests, mostly on vacancies, H and main-group guests in oxides and nitrides, a site's thermodynamic level in HSE06 moved by 0.05 eV in VASP at the same structures (root mean square), by 0.2 in a cell four times as large, and by 0.2 with 60% more starts, which moved a mean of six sites by 0.1. Most hardly moved, and a few by 1 eV or more. Those starts moved HSE06's vertical levels by 0.4 eV, and formation energies in both HSE06 and r²SCAN by 0.2, apart from two sites in Si₃N₄. Where we compared them, HSE06's gaps of such cells lay from about 1.5 eV under measured ones (SiO₂ and AlN) to about 1 over (Nb₂O₅), so whether a level near an edge is in a real film's gap isn't settled.", "check_against_measurements": "In HSE06, eleven vertical levels in amorphous oxides were 0.9 eV from measured absorption, photoemission and detrapping energies (root mean square), which misses our bar of 0.6, though an absorption also has the attraction that these leave out. The error in a change was 1.2 eV, against 2.1 for predicting none. HSE06's thermodynamic levels in two silicate glasses failed against redox potentials in melts: under 80% of pairs were in order, and changes were worse than predicting none. A melt compensates each charge and these cells don't, and the errors follow the defect's charge, by about 1 eV for each unit.", "definitions": "A level is the Fermi level at which two relaxed charges are equal in energy, whatever barrier lies between them. A vertical level keeps the atoms of its first charge, and has no attraction between electron and hole. Each method's edges are its own highest filled and lowest empty levels of the same cell with nothing added. They can be tail states, and they and the film's own traps can lie on the miscoordinated atoms that a fast quench leaves. U is the level at which a charge gains an electron less that at which it loses one. It is given only at sites where every carrier is on or beside the defect, and the spin on the Nb changes in both steps with no bond between anions made or broken, so its mean needn't be the difference of the mean levels. A carrier counts as spread if under about half of it lies in a sphere of 15 atoms' volume. So small a cell can't hold a shallow, hydrogen-like state. A state with no unpaired electron is spin-restricted. Each method has its own state of each charge, which is the lowest that it found, except that one with a spread carrier has to be 0.7 eV lower to count, and one with a carrier trapped elsewhere 0.5 eV. Charges that weren't tried can be lower, as the film itself can trap further carriers. A bond is any contact within 0.45 Å of the covalent radii's sum that no third atom bridges at over 80°. Formation energies have the Fermi level at the method's own valence edge, and exchange atoms with bcc Nb and Ge. They leave out what the glass itself gained, where undoing the defect shows a gain. If the Nb held all the change, its formal valence would be the charge plus 4. An atom's spin or share is that in its Voronoi cell.", "charges_tried": ["+1", "0", "−1"], "site": "5 of 6", "place_angstrom": [-0.16, 6.57, 2.27], "bonds_of_the_Ge_that_was_there_in_r2scan": "O at 1.75, O at 1.75, O at 1.76, O at 1.76 Å", "the_host_cells_atoms_by_number_of_bonds_in_r2scan": {"Ge": {"4": 36}, "O": {"2": 72}}, "structure_before_relaxing_made_from_the_r2scan_host": {"lattice_angstrom": [[12.326, -0.205, -0.277], [-0.206, 11.805, -0.128], [-0.279, -0.127, 11.4]], "positions_angstrom": {"Ge1": [4.34, 6.1, 3.84], "Ge2": [3.3, 0.14, 9.24], "Ge3": [2.19, 4.35, 8.9], "Ge4": [5.08, 2.06, 2.57], "Ge5": [4.16, 5.97, 7.0], "Ge6": [8.89, 7.92, 3.61], "Ge7": [11.45, 9.47, 8.55], "Ge8": [5.05, 1.23, 6.77], "Ge9": [4.36, 2.43, 10.8], "Ge10": [7.1, 5.72, 4.65], "Ge11": [1.97, 9.57, 7.82], "Ge12": [6.59, 3.94, 7.17], "Ge13": [1.63, 4.59, 3.51], "Ge14": [11.07, 9.94, 3.8], "Ge15": [8.91, 7.89, 9.43], "Ge16": [0.25, 2.47, 1.56], "Ge17": [8.96, 4.91, 8.85], "Ge18": [4.72, 11.15, 3.91], "Ge19": [4.97, 8.71, 7.75], "Ge20": [1.49, 6.27, 11.2], "Ge21": [6.52, 8.93, 5.05], "Ge22": [4.21, 7.78, 1.2], "Ge23": [-0.07, 11.8, -0.16], "Ge24": [9.91, 2.14, 8.42], "Ge25": [1.78, 11.07, 4.94], "Ge26": [0.57, 1.84, 8.25], "Ge27": [1.33, 9.04, 0.97], "Ge28": [6.85, 10.15, 9.62], "Ge29": [10.08, 4.5, 0.68], "Ge30": [7.22, 1.48, 10.13], "Ge31": [10.77, -0.15, 6.56], "Ge32": [2.85, 2.35, 4.96], "Ge33": [10.52, 0.23, 1.87], "Ge34": [8.05, 2.21, 1.78], "Ge35": [7.4, 8.48, 0.58], "O36": [3.23, 10.33, 4.32], "O37": [3.37, 3.57, 9.93], "O38": [3.03, 5.42, 2.92], "O39": [0.95, 1.52, 0.26], "O40": [9.11, 6.57, 8.31], "O41": [0.83, 5.72, 1.1], "O42": [0.9, 7.92, 10.92], "O43": [11.26, 3.22, 0.68], "O44": [4.82, 0.31, 2.57], "O45": [10.51, 10.1, 7.22], "O46": [8.13, 7.38, 10.91], "O47": [8.25, 8.95, 4.89], "O48": [11.92, 1.11, 2.44], "O49": [7.26, 4.5, 8.68], "O50": [7.61, 4.64, 5.91], "O51": [4.96, 4.43, 6.87], "O52": [0.27, 5.69, 3.72], "O53": [1.84, 3.76, 5.03], "O54": [7.19, -0.01, 9.24], "O55": [3.48, 6.52, 0.2], "O56": [4.59, 0.12, 8.04], "O57": [5.86, 2.55, 9.88], "O58": [3.05, 9.11, 1.33], "O59": [0.45, 8.76, 8.11], "O60": [2.81, 5.73, 8.04], "O61": [5.49, 0.42, 5.3], "O62": [8.57, 6.21, 3.86], "O63": [5.26, 9.51, 9.26], "O64": [1.95, 0.91, 4.52], "O65": [11.51, 1.82, 9.05], "O66": [6.77, 2.4, 2.94], "O67": [8.04, 8.41, 2.18], "O68": [6.19, 7.2, 5.11], "O69": [1.93, 1.17, 9.05], "O70": [0.47, 10.14, 4.3], "O71": [5.85, 9.59, 6.51], "O72": [3.6, 6.4, 5.4], "O73": [4.69, 7.49, 2.85], "O74": [10.52, 8.55, 9.69], "O75": [5.76, 5.04, 3.75], "O76": [10.76, 0.04, 0.12], "O77": [9.85, 3.79, 7.83], "O78": [0.74, 10.65, 0.89], "O79": [4.7, 2.92, 1.1], "O80": [6.48, 2.19, 7.13], "O81": [3.96, 0.72, 10.73], "O82": [5.35, 7.01, 7.78], "O83": [0.32, 8.25, 2.21], "O84": [8.77, 2.19, 9.74], "O85": [7.5, 10.12, -0.07], "O86": [5.73, 8.04, 0.39], "O87": [-0.04, 0.96, 6.87], "O88": [5.91, 9.89, 3.72], "O89": [9.18, 1.11, 2.51], "O90": [10.6, 8.24, 3.83], "O91": [9.54, 0.94, 7.18], "O92": [7.43, 1.29, 0.43], "O93": [7.95, 9.15, 8.67], "O94": [2.52, 10.31, 9.31], "O95": [3.27, 8.54, 7.31], "O96": [9.59, 4.95, 10.46], "O97": [1.19, 3.42, 7.83], "O98": [1.78, 10.89, 6.68], "O99": [1.07, 5.17, 9.96], "O100": [1.54, 3.29, 2.34], "O101": [10.51, 5.95, 1.6], "O102": [3.54, 2.09, 6.54], "O103": [10.4, 10.38, 2.26], "O104": [-0.26, 11.12, 9.6], "O105": [10.32, 11.2, 4.77], "O106": [8.61, 3.82, 1.36], "O107": [4.12, 2.75, 3.84], "Nb108": [-0.16, 6.57, 2.27]}}, "gap_in_hse06_ev": 5.19, "gap_in_r2scan_ev": 3.9, "levels": [{"charges": "+1/0", "above_valence_edge_in_hse06_ev": 4.31, "below_conduction_edge_in_hse06_ev": 0.88, "above_valence_edge_in_r2scan_ev": 3.55}, {"charges": "0/−1", "above_valence_edge_in_hse06_ev": 5.25, "below_conduction_edge_in_hse06_ev": -0.06, "above_valence_edge_in_r2scan_ev": 4.12, "notes_on_hse06": ["Here it lies above the conduction edge, so charge −1 is at best metastable.", "Here a carrier lies mainly on the film's atoms beyond the defect's first neighbours at charge −1, in a trap that the film has anyway or that the defect made."]}], "vertical_levels": [{"from_charge": "+1", "to_charge": "0", "above_valence_edge_in_hse06_ev": 5.35, "below_conduction_edge_in_hse06_ev": -0.16, "notes_on_hse06": ["Here it lies within the conduction band."]}, {"from_charge": "0", "to_charge": "+1", "above_valence_edge_in_hse06_ev": 3.02, "below_conduction_edge_in_hse06_ev": 2.17}], "states_in_hse06": [{"charge": "+1", "unpaired_electrons": 0, "lowest_of_the_charges_tried_at_fermi_levels": "below 4.31 eV", "formation_energy_in_r2scan_ev": -5.83, "correction_included_in_hse06_ev": 0.39, "bonds_of_the_added_Nb": "O at 1.81, O at 1.85, O at 1.88, O at 1.88, O at 2.43 Å", "unpaired_electrons_tried_in_either_method": [0], "starts": {"HSE06": 2, "r²SCAN": 9}, "largest_force_ev_per_angstrom": 0.035, "relaxed_positions_of_atoms_that_moved_over_0.15_angstrom": {"Ge16": [0.14, 2.67, 1.39], "Ge20": [1.51, 6.43, 11.23], "Ge25": [1.86, 10.94, 4.97], "Ge27": [1.57, 9.29, 0.89], "Ge32": [2.79, 2.2, 4.91], "Ge34": [8.04, 2.06, 1.89], "O39": [0.91, 1.67, 0.19], "O41": [0.69, 6.13, 1.17], "O42": [1.04, 8.09, 10.91], "O43": [11.31, 3.51, 0.32], "O46": [8.26, 7.49, 10.99], "O48": [11.73, 1.49, 2.35], "O49": [7.17, 4.49, 8.53], "O50": [7.59, 4.56, 5.78], "O53": [1.71, 3.57, 4.96], "O58": [3.29, 9.27, 1.21], "O64": [1.92, 0.75, 4.47], "O67": [8.16, 8.6, 2.18], "O70": [0.49, 9.92, 4.59], "O73": [4.55, 7.58, 2.93], "O78": [0.99, 10.89, 0.8], "O83": [0.57, 8.53, 2.17], "O86": [5.86, 7.86, 0.51], "O89": [9.06, 0.78, 2.49], "O90": [10.66, 8.16, 3.58], "O96": [8.97, 4.89, 10.61], "O98": [1.97, 10.89, 6.71], "O100": [1.39, 3.57, 2.13], "O103": [10.81, 10.46, 2.23], "O106": [8.81, 3.62, 1.7], "O107": [4.0, 2.66, 3.75], "Nb108": [-0.3, 6.89, 2.49]}}, {"charge": "0", "unpaired_electrons": 1, "carriers": "on or beside the defect", "lowest_of_the_charges_tried_at_fermi_levels": "above 4.31 eV", "formation_energy_in_r2scan_ev": -2.27, "bonds_of_the_added_Nb": "O at 1.91, O at 1.92, O at 1.93, O at 1.95, O at 2.45 Å", "atoms_with_most_spin": [{"atom": "Nb108", "spin": 0.79}], "other_minima": [{"uncorrected_energy_over_this_in_hse06_ev": -0.17, "unpaired_electrons": 1, "carriers": "some trapped elsewhere in the film"}], "unpaired_electrons_tried_in_either_method": [1], "starts": {"HSE06": 2, "r²SCAN": 10}, "largest_force_ev_per_angstrom": 0.017, "relaxed_positions_of_atoms_that_moved_over_0.15_angstrom": {"Ge12": [6.53, 3.9, 7.02], "Ge16": [0.16, 2.66, 1.36], "Ge17": [8.8, 4.89, 8.9], "Ge20": [1.51, 6.34, 11.38], "Ge27": [1.6, 9.24, 0.92], "Ge34": [8.08, 2.02, 1.85], "O38": [3.09, 5.27, 2.95], "O39": [0.9, 1.63, 0.15], "O41": [0.91, 5.99, 1.4], "O43": [11.38, 3.52, 0.28], "O46": [8.31, 7.51, 11.01], "O48": [11.66, 1.48, 2.29], "O49": [7.15, 4.49, 8.53], "O52": [0.31, 5.74, 3.87], "O53": [1.76, 3.64, 4.91], "O58": [3.34, 9.25, 1.16], "O61": [5.42, 0.29, 5.31], "O67": [8.22, 8.65, 2.19], "O70": [0.47, 9.99, 4.69], "O73": [4.54, 7.54, 2.93], "O78": [1.05, 10.86, 0.73], "O83": [0.67, 8.59, 2.26], "O86": [5.92, 7.82, 0.55], "O89": [9.04, 0.68, 2.41], "O91": [9.55, 1.05, 7.04], "O96": [8.94, 4.82, 10.62], "O97": [1.11, 3.49, 7.94], "O98": [2.03, 10.93, 6.69], "O99": [1.09, 5.21, 10.15], "O100": [1.45, 3.38, 2.21], "O103": [10.88, 10.44, 2.22], "O106": [8.9, 3.54, 1.69], "Nb108": [-0.34, 6.97, 2.52]}}, {"charge": "−1", "unpaired_electrons": 2, "carriers": "some trapped elsewhere in the film", "formation_energy_in_r2scan_ev": 1.85, "correction_included_in_hse06_ev": 0.2, "bonds_of_the_added_Nb": "O at 1.89, O at 1.95, O at 1.96, O at 1.98, O at 2.08 Å", "atoms_with_most_spin": [{"atom": "Nb108", "spin": 0.73}, {"atom": "Ge14", "spin": 0.5, "from_the_added_atom_angstrom": 3.9, "bonds": "O at 1.79, O at 1.80, O at 1.85, O at 2.17 Å"}, {"atom": "O90", "spin": 0.16, "from_the_added_atom_angstrom": 2.1, "bonds": "Ge at 1.73, Nb at 2.08, Ge at 2.17 Å"}, {"atom": "O105", "spin": 0.13, "from_the_added_atom_angstrom": 5.7, "bonds": "Ge at 1.71, Ge at 1.85 Å"}], "other_minima": [{"uncorrected_energy_over_this_in_hse06_ev": 0.56, "unpaired_electrons": 2, "carriers": "some away from the defect"}, {"uncorrected_energy_over_this_in_hse06_ev": 0.72, "unpaired_electrons": 2, "carriers": "on or beside the defect"}], "unpaired_electrons_tried_in_either_method": [0, 2], "starts": {"HSE06": 3, "r²SCAN": 12}, "largest_force_ev_per_angstrom": 0.031, "relaxed_positions_of_atoms_that_moved_over_0.15_angstrom": {"Ge3": [2.21, 4.46, 9.03], "Ge6": [8.9, 7.63, 3.35], "Ge10": [6.98, 5.63, 4.61], "Ge14": [10.93, 9.88, 4.12], "Ge20": [1.31, 6.34, 11.34], "Ge21": [6.65, 8.86, 4.94], "Ge27": [1.54, 9.15, 0.92], "Ge31": [10.8, 0.03, 6.56], "Ge33": [10.56, 0.15, 2.05], "Ge35": [7.34, 8.35, 0.46], "O38": [2.88, 5.45, 3.02], "O41": [0.43, 5.94, 1.1], "O43": [11.09, 3.21, 0.73], "O45": [10.58, 10.24, 7.17], "O47": [8.36, 8.71, 4.68], "O52": [0.21, 5.59, 3.94], "O53": [1.78, 3.61, 5.04], "O55": [3.3, 6.45, 0.37], "O58": [3.29, 9.22, 1.11], "O60": [2.82, 5.83, 8.16], "O62": [8.44, 5.99, 3.76], "O65": [11.53, 1.97, 9.09], "O67": [7.87, 8.21, 2.08], "O71": [6.01, 9.52, 6.43], "O75": [5.6, 5.0, 3.77], "O76": [10.79, -0.08, 0.3], "O78": [0.97, 10.77, 0.82], "O83": [0.72, 8.36, 2.22], "O85": [7.38, 10.02, -0.1], "O86": [5.72, 7.74, 0.28], "O87": [0.0, 1.11, 6.93], "O90": [10.61, 7.87, 3.37], "O97": [1.26, 3.52, 7.92], "O100": [1.4, 3.42, 2.26], "O101": [10.2, 5.91, 1.65], "O103": [10.38, 10.33, 2.47], "O105": [10.36, 11.52, 4.76], "O106": [8.46, 3.73, 1.23], "Nb108": [-0.41, 6.8, 2.64]}}]}